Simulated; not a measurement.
{"formula": "MgInGaSn", "space_group": "F-43m", "property": "Mössbauer parameters", "of": {"nucleus": "119Sn"}, "method": {"name": "r²SCAN", "program": "dft", "known_error": "In our tests its isomer shifts missed 27 measured ones by 0.12 mm/s on average, and its splittings were typically a quarter off, and too large for tin(II)."}, "notes": ["The parameters are for atoms at rest. Velocities are for the γ ray of 23.87 keV.", "The isomer shift is against CaSnO₃ or SnO₂, from the density at the nucleus by a straight line that is fitted to the measured shifts of 27 sites. How well it ranks similar crystals hasn't been tested.", "The values leave out spin–orbit coupling.", "The remaining notes are on the crystal's structure and ground state.", "r²SCAN puts grey tin, the reference for Sn, about 0.1 eV per atom too far below white tin, the metal (against the real difference in Mehl et al., arXiv:2010.07168). So a metal's formation energy can be about 0.1 eV too high for each Sn atom, as our fit to measured intermetallics also finds, with a wide scatter. That changes its energy above the hull only where elemental Sn is a competing phase."], "structure": {"cell": {"a": 7.196}, "sites": [["Mg", "4a", 0, 0, 0], ["In", "4c", 0.25, 0.25, 0.25], ["Ga", "4b", 0.5, 0.5, 0.5], ["Sn", "4d", 0.75, 0.75, 0.75]], "relaxed_in": "r²SCAN", "starting_structure": "a calculated one from the Alexandria database"}, "values": {"sites": {"Sn": {"isomer_shift_mm_per_s": 2.64, "quadrupole_splitting_mm_per_s": 0}}}, "ground_state": {"method": "r²SCAN", "program": "dft", "energy_above_hull_meV_per_atom": 181, "magnetic_order": "none"}, "notes_on_the_results": {"notes": ["By Löwdin's projections, Sn's valence shell holds 1.62 s and 2.70 p electrons. These counts move charge from anions to cations, so they compare only between sites with like neighbours, and to about 0.03 electron. In a few test crystals an s electron was worth about +3.6 mm/s of shift, and a p electron −0.4."]}, "run_times": {"this_property": ["r²SCAN single point with electric field gradients, 2 runs (4 atoms): 13 s (16×16×16 k-mesh) and 26 s (22×22×22 k-mesh) on 4 vCPUs (AMD EPYC).", "r²SCAN single point (4 atoms, 13×13×13 k-mesh): 11 s on 4 vCPUs (AMD EPYC).", "Together these used 3.3 vCPU-minutes."]}}